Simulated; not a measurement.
{"formula": "CdCr2S4", "space_group": "Fd-3m", "property": "relaxed structure and ground state", "method": {"name": "r²SCAN+D3", "program": "dft", "in_general": "The crystal is relaxed with density functional theory in a plane-wave PAW code, using r²SCAN+D3, with spin. That is r²SCAN, a meta-GGA functional, with the D3(BJ) correction for dispersion forces. DFT starts from a learned potential's guess (PET-MAD or PET-OMat) where that lies near the starting structure, and from the starting structure too where the guess goes far. A few collinear magnetic orders are tried wherever a moment survives, and the relaxation keeps the starting symmetry unless such an order lowers it. All this is at 0 K, for perfectly ordered crystals, without zero-point energy, spin–orbit coupling or a Hubbard U. D3 adds an attraction between pairs of atoms, whose strength goes by their elements and their numbers of neighbours. It is used with Becke–Johnson damping and without its three-body term. D4 has one, but its pair terms differ too, since they depend on charges and have other fitted numbers. In the binding between layers, chains or molecules, that difference outweighed the triples in about half of 38 crystals that we compared. For some elements the pairs' strength can change abruptly with the number of neighbours, which put steps of up to 75 meV per atom in the energies of their measured crystals as we scaled the cells. Such steps turned up with Cr, Mn, Fe, Co, Ni, Ge, Mo, Tc, Ru, Pd, In, Sn, W, Re, Tl and Pb, though seldom with some of them."}, "notes": ["The dispersion term of r²SCAN+D3 can change abruptly with an atom's number of neighbours. As we scaled measured crystals' cells, this put steps of up to 53 meV per atom in the energies of some with Cr. We didn't check this crystal or its elements' references for such a step. One could make its cell and energy wrong."], "caution": "Some of these results are doubtful; see the notes after them.", "structure": {"origin_choice": 2, "cell": {"a": 10.225}, "sites": [["Cd", "8a", 0.125, 0.125, 0.125], ["Cr", "16d", 0.5, 0.5, 0.5], ["S", "32e", 0.265, 0.265, 0.265]], "relaxed_in": "r²SCAN+D3", "starting_structure": "a measured one from the Crystallography Open Database", "before_relaxation": {"space_group": "Fd-3m", "origin_choice": 2, "cell": {"a": 10.217}, "sites": [["Cd", "8a", 0.125, 0.125, 0.125], ["Cr", "16d", 0.5, 0.5, 0.5], ["S", "32e", 0.2643, 0.2643, 0.2643]]}}, "values": {"volume_Å3_per_atom": 19.09, "density_g_per_cm3": 4.28, "formation_energy_eV_per_atom": -1.051, "band_gap_eV": 1.26, "least_direct_gap_eV": 1.38, "magnetic_order": "ferromagnetic", "net_spin_moment_μB_per_formula_unit": 6.0, "largest_atomic_spin_moment_μB": 2.79}, "measured": ["Measured at an unlisted temperature: a = 10.217 Å (Physik (Berlin) 180, 244, 1992; COD 1541138). The relaxed volume is 0.2% larger. In the measured cell, the relaxed fractional coordinates put every atom within 0.02 Å of its measured place."], "notes_on_the_results": {"notes": ["Relaxed CdCr₂S₄: space group Fd-3m, 14 atoms in the primitive cell, 19.09 Å³ per atom, 4.28 g/cm³", "Neighbours: Cd has 4 S at 2.48 Å [CdS₄ tetrahedron]. Cr has 6 S at 2.41 Å [CrS₆ octahedron, angles 83 to 97°]. S has 3 Cr at 2.41 Å and 1 Cd at 2.48 Å. The shortest Cr–Cr distance is 3.61 Å.", "Formation energy: −1.051 eV per atom, from hcp Cd (space group P6_3/mmc), antiferromagnetic bcc Cr (space group Im-3m) and orthorhombic S₈ (space group Fddd).", "D3's coefficients for Cr aren't steady in this crystal. As its lengths go from 85% to 102%, their change moves D3's energy by 52 meV per atom, by the program s-dftd3. In our tests of HSE06+D3, crystals in which it moved by over 8 meV per atom typically came out 2% larger in volume than in r²SCAN+rVV10, and others 3% smaller. So this cell and its energy may be false.", "Magnetism: ferromagnetic, with a net moment of 6.00 μB per formula unit (μ₀M = 0.523 T). The moments within atomic spheres, whose radii are about 0.4 of each atom's shortest bond and so grow with it, are Cr 2.79, S −0.07 μB.", "This is the lowest state found from six collinear starts. On the structure relaxed from parallel spins, rougher runs with fewer k-points give the states these energies in meV per Cr, by the share of Cr–Cr pairs that are opposed: parallel, 0; 1/4 at 3.61 Å and half at 6.26 Å, +12.5; 1/3 at 3.61 Å and 2/3 at 6.26 Å, +16.2; 2/3 at 3.61 Å and 1/3 at 6.26 Å, +41. With each relaxed and with the full k-points, the best other state lies 12.1 meV per Cr higher. The gap depends on that small lead: on the k-points of the final runs in r²SCAN+D3, the opposed order at +12.1 meV per Cr has a gap about 0.6 eV wider than this one's. The list leaves out further states, from +49 up.", "Band gap (r²SCAN+D3): 1.26 eV, from the top of the valence bands at a point near k = (0.33, 0.33, 0) in the majority spin to the bottom of the conduction bands at Γ in the other. At their nearest, the two edges' k-points lie 0.29 Å⁻¹ apart. The least direct gap within one spin is 1.38 eV, at Γ. Here k is in the reciprocal axes of the conventional cell."], "on_the_method": {"caveats": ["D3's coefficients for Cr aren't steady in this crystal. As its lengths go from 85% to 102%, their change moves D3's energy by 52 meV per atom, by the program s-dftd3. In our tests of HSE06+D3, crystals in which it moved by over 8 meV per atom typically came out 2% larger in volume than in r²SCAN+rVV10, and others 3% smaller. So this cell and its energy may be false.", "D3's coefficients change steeply with this crystal's size, which may have given it a false cell, energy, modulus or magnetic order."]}}, "run_times": {"this_calculation": ["r²SCAN+D3 single point, 10 runs: from 3 s (14 atoms, 3×3×3 k-mesh, light settings) to 56 s (14 atoms, 6×6×6 k-mesh, spin-polarised) on 4 vCPUs, summing to 4.1 min.", "r²SCAN+D3 single point (28 atoms, 108 k-points, spin-polarised): 47 s on 16 vCPUs (AMD EPYC).", "r²SCAN+D3 relaxation, 2 runs (spin-polarised): 27 s (14 atoms, 4×4×4 k-mesh, 5 steps) and 78 s (28 atoms, 25 k-points, 4 steps) on 16 vCPUs (Intel Xeon).", "r²SCAN+D3 single point with band energies (14 atoms, 6×6×6 k-mesh, bands at 21 k-points, spin-polarised): 19 s on 16 vCPUs (AMD EPYC).", "r²SCAN+D3 single point with band energies (14 atoms, 6×6×6 k-mesh, bands at 9 k-points, spin-polarised): 50 s on 4 vCPUs (AMD EPYC).", "s-dftd3, D3 dispersion energies at several volumes (14 atoms): 1 s on 4 vCPUs (AMD EPYC).", "Together these used 65 vCPU-minutes."]}}